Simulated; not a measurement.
{"formula": "Sr2Bi2O7", "space_group": "Imma", "property": "point defect", "of": {"defect": "W on Bi's site", "site": ["Bi", "4d", 0.25, 0.25, 0.75]}, "method": {"name": "DD-RSH-CAM supercell at one k-point, with the atoms held where r²SCAN left them after a search in PBEsol, and corrected for its size", "program": "VASP 6.6.1, with our DFT code for the band gap and the permittivities, and pydefect 0.10.1 for the correction", "known_error": "Seventeen donors' levels were 0.19 eV from measured ones on average, but the six deeper than 0.1 eV were 0.4 off and the worst 1.7."}, "notes": ["Charges from +1 to −1 were calculated, in a supercell of 88 atoms whose images lie 11.1 Å apart. There, at one mean-value k-point, away from Γ, VASP relaxed eleven defect structures with PBEsol, and then, with r²SCAN, the best at each charge that the defect held. A relaxation stops, often at its first step in the second functional, once it is predicted to gain under 4 meV more in the first or 8 meV in the second, and that gain is counted. One that runs out of steps may have up to 50 meV left. The size correction (after Kumagai and Oba) uses a static permittivity of 15 to 24 by axis. Of two sites it is on the one that is lowest at a charge of +1, by 0.07 eV in PBEsol. Its other charges were started only there, and on another site its levels may differ.", "Only the nearest neighbours are listed, so longer bonds may be left out.", "Spin–orbit coupling is left out, though it is strong in the 5d shell of W, so any level or spin that involves that shell is less sure."], "caution": "Some of these results are doubtful; see the notes after them.", "structure": {"cell": {"a": 7.814, "b": 10.811, "c": 7.892}, "sites": [["Sr", "4a", 0, 0, 0], ["Sr", "4c", 0.25, 0.25, 0.25], ["Bi", "4b", 0, 0, 0.5], ["Bi", "4d", 0.25, 0.25, 0.75], ["O", "4e", 0, 0.25, 0.8526], ["O", "8h", 0, 0.0949, 0.2747], ["O", "16j", 0.2115, 0.1185, 0.5599]], "relaxed_in": "r²SCAN", "starting_structure": "a guess, made by putting other elements into another crystal's structure, and relaxing or resizing it with learned potentials"}, "values": {"host_band_gap_eV": 2.65, "stable_charges": [1, 0], "further_charges_may_be_stable": true, "transition_levels": [{"charges": "+1/0", "above_valence_band_eV": 2.64, "below_conduction_band_eV": 0.01, "kind": "shallow donor"}]}, "ground_state": {"method": "r²SCAN", "program": "our DFT code", "energy_above_hull_meV_per_atom": 0, "magnetic_order": "none"}, "notes_on_the_results": {"notes": ["VASP then ran DD-RSH-CAM on two of the defect's structures and on the perfect cell, with the atoms held. Those are the states that were stable in r²SCAN or might become so, with any other spin that lay lowest in PBEsol but that neither of the two could hold, and the hybrid hasn't tested any other charge. The valence-band top is the perfect cell's highest level, moved by r²SCAN's step from its k-point to the true top, and the gap of 2.6 eV is DD-RSH-CAM's by our DFT code. These values leave out spin–orbit coupling, which widens the ground state's gap by 0.04 eV. DD-RSH-CAM's share of exact exchange falls from 100% at short range to 20% at long range, which is the inverse of the crystal's electronic permittivity, and is half way between at 0.4 Å.", "As the Fermi level rises through the gap, the defect's charge goes from +1 to 0. (+1/0) is shallow: no deeper state of its electron was found, and a hydrogen-like model with a calculated band mass of 0.3 free-electron masses binds it by roughly 0.013 eV. No negative state was found to be stable in the gap.", "Counting from the valence-band top, the study from r²SCAN's energies, in HSE06's gap of 1.7 eV, has (+1/0) shallow, about 0.013 eV from the conduction-band bottom by a hydrogen-like model.", "At a charge of +1, it has 6 O at 1.93 Å, where Bi had 6 O at 2.09 to 2.11 Å.", "In DD-RSH-CAM some of the charge is in a band at a charge of 0, so that state is left out.", "Where W has a partly filled d or f shell, its levels are less sure, since its structures and spins come from semilocal functionals, and a hybrid too can misplace such a shell. At a charge of −1 the extra electrons spread widely from each of the search's usual starting structures that settled in PBEsol, whose conduction band lies too low. So four distorted starting structures were relaxed again at a k-point where that band lies 0.67 eV higher. None gave a settled structure with those electrons localised in the gap. A DX centre isn't ruled out.", "These further numbers aren't settled. A state at a charge of 0 isn't counted, since some of the charge is in a band. If it is counted, then by DD-RSH-CAM's own states, at +1 and 0, (+1/0) lies 0.26 eV inside the conduction band. The energy of so spread an electron depends on the cell. At its one k-point, the perfect crystal's lowest empty level lies 0.49 eV above the conduction-band bottom, and the electron gains up to 0.33 eV by exchange with itself.", "A shallow level's depth isn't the hybrid's own, since the model takes its mass and permittivity from the study in r²SCAN. In our tests on nine oxides of Zn, Cd or main-group metals, DD-RSH-CAM's gap was always wider than the measured one, by 0.7 eV on average. So this gap may be too wide, and levels may lie nearer one edge or both than is given.", "The remaining notes are on the crystal's structure and ground state.", "At its size, the gap in r²SCAN is typically 20 to 40% too narrow, by our tests, and can be under half the real one."]}, "run_times": {"this_property": ["Our DFT code, r²SCAN DFPT permittivity and Born charges with their ground state (22 atoms, 4×4×4 k-mesh, further k-points of its own for the field's response): 75 s on 16 vCPUs (AMD EPYC).", "Our DFT code, RPA@r²SCAN dielectric matrix at one q-point with its ground state (22 atoms, 1 k-point, 1,391 empty bands, 150 eV screening cutoff): 28 s on 16 vCPUs (AMD EPYC).", "Our DFT code, DD-RSH-CAM single point (22 atoms, 48 k-points): 27 min on 16 vCPUs (AMD EPYC).", "Our DFT code, DD-RSH-CAM's screened stand-in single point with band energies (22 atoms, 48 k-points, bands at 3 k-points): 37 min on 16 vCPUs (AMD EPYC).", "Our DFT code, r²SCAN single point (22 atoms, 3×3×3 k-mesh): 12 s on 4 vCPUs (AMD EPYC).", "Our DFT code, HSE06 single point with band energies (22 atoms, 48 k-points, bands at 3 k-points): 16 min on 16 vCPUs (AMD EPYC).", "Our DFT code, r²SCAN single point with band energies (22 atoms, 4×4×4 k-mesh, bands at 4 k-points): 23 s on 4 vCPUs (AMD EPYC).", "Our DFT code, r²SCAN DFPT Γ-point phonons, permittivity and Born charges with their ground state (22 atoms, 4×4×4 k-mesh, further k-points of its own for the field's response): 2.1 min on 16 vCPUs (AMD EPYC).", "pydefect, finite-size charge corrections, 12 runs: 2 to 4 s each on 4 vCPUs (AMD EPYC), summing to 32 s.", "Its runs, timed or not, include those on the perfect crystal, and the semilocal search for the defect's structures."]}}